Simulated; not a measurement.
{"capacitor": "A film of wurtzite GaN (0001), 8 cation planes thick, at the polar bulk's lattice, between Mo-ended MoN(0001) electrodes", "model": "It's a periodic stack at 0 K, which starts as one domain with abrupt, coherent interfaces, though the search may move their outermost anions. One slab of the electrode joins the film's top to the next image's bottom, which shorts the capacitor. The cell's area is 26.3 Å², each plane has 3 of the film's cations, and the electrodes are strained onto it. Unless a change is named, the film starts stoichiometric, in whole bilayers. Polarisation is counted from the flat, layered form's, so it points to the metal-polar face.", "method": "Plane-wave PAW DFT in VASP 6.6.1 at 520 eV, with 6 irreducible k-points, Gaussian smearing of 0.15 eV and no spin. For each face the learned potential PET-MAD proposed structures, from a basin-hopping search of the registry and the outermost atoms' places, at one orientation of the electrode. Where it found several low ones, they were ranked by three DFT steps each, in a film of 6 cation planes whose middle was held as in the bulk. The whole stack's atoms and its third cell vector were then relaxed in r²SCAN+rVV10, with PET-MAD proposing the steps. Every other method is a single point on that structure. A barrier is the distance from the Fermi level to the film's band edge, extrapolated to its outermost cations along the straight line of the electrostatic potential at its middle's atoms, whose slope is the field. In a polar (001) fluorite that line is fitted with a tail from each face, which falls to 31% a plane, so its field is the one that the middle would have without the faces' distortions. r²SCAN+rVV10's edges are those of a crystal that repeats the film's middle, on a Γ-centred mesh and without spin–orbit coupling. Each other method's edges are those, moved by its difference from r²SCAN+rVV10 in the bulk. r²SCAN+rVV10, PBEsol, LDA and RPBE, whose gaps are too small, are each self-consistent in the whole stack. The values with HSE06's edges keep r²SCAN+rVV10's potential and Fermi level in the stack. The polarisation is the Berry phase of the crystal that repeats the middle, and the displacement field adds the electrons' response to the film's field, by PBEsol's optical permittivity. A layer's offset is null where it lacks a fifth or more of the bulk's anions. A contact is a pair within 1.2 times the sum of its covalent radii, and isn't a bond where anions lie between two metals.", "known_errors": "These ideal interfaces miss our marks against measured ones, which are rough, oxidised and full of defects. Our 52 barriers with HSE06's edges are a mean of 0.6 eV (28%) off, counting three that we couldn't calculate as wholly wrong, and their changes between electrodes 0.47 eV (94%), with 71% of signs right. In GaN the Fermi level always came out too near the valence band, by up to 1.2 eV. In our own tests, HSE06 in the whole stack differed from its edges alone by a mean of 0.15 eV, and by up to 0.7 (25%). An electrode twice as thick moved two stacks' barriers by up to 0.07 eV (3%), and Quantum ESPRESSO matched VASP's PBEsol barriers to a mean of 0.01 eV (under 1%). The barriers' changes on switching also miss our mark. Eight are a mean of 0.7 eV (130%) from measured ones, which is worse than guessing no change. SrRuO₃'s screening length on BaTiO₃ is 2.1 and 3.4 times two measured ones. An electrode twice as thick moved two stacks' changes by 0.05 eV (14 and 10%). Faces of nearly the same energy can have very different barriers, and the search can miss a lower one. Between HfO₂, Hf₀.₅Zr₀.₅O₂ and ZrO₂ on one electrode, beyond the usual shift between those films, 30% of the barriers differed by over 0.25 eV (14% of their mean), and the worst by 2.5 eV, which can reverse the change on switching. So such a difference may come from the face that was found, and not from the film or electrode.", "numerical_checks": "The relaxation took 9 DFT points, and left a largest force of 0.019 eV/Å. A single point with spin ended with no moment over 0.05 µB. A finer k-mesh moves PBEsol's barriers by up to 0.010 eV (0.5% of its gap), and the voltage across the film from 0.519 to 0.537 V (by 4%).", "doubts": ["Some of these results are doubtful; see the notes after them."], "the_film's_bulk": {"lattice": "stress-free", "atoms_in_its_cell": 4, "that_cell's_r²SCAN+rVV10_edges_A": [3.181, 3.181, 5.181], "angles_deg": [90.0, 90.0, 120.0], "gaps_eV": {"r²SCAN+rVV10": 2.32, "PBEsol": 1.91, "LDA": 1.96, "RPBE": 2.01, "TASK": 3.0, "HSE06": 3.25}, "the_polar_phase's_r²SCAN+rVV10_polarisation_across_the_film_uC_per_cm2": 133.9, "its_PBEsol_optical_permittivity": 5.9}, "the_electrodes": {"crystal": "NiAs-type MoN", "face": "Mo-ended MoN(0001)", "r²SCAN+rVV10_bulk_a_b_c_A": [2.852, 2.852, 5.681], "principal_strains_to_fit_the_film_percent": [-3.4, -3.4], "atomic_planes": 9, "atoms_in_its_first_plane": {"Mo": 4}}, "on_switching": {"about": "The downward state is the upward one inverted. Each polarity has its own lowest interfaces, so these include any change in their bonding or registry, which a real electrode may not follow. The effective screening length is ε₀ times the barrier's change over the displacement field's, and is negative where that bonding outweighs the imperfect screening.", "either_electrode": {"electron_barrier_with_the_polarisation_pointing_away_less_towards_it_eV": {"r²SCAN+rVV10": -0.6, "PBEsol": -0.52, "LDA": -0.52, "RPBE": -0.55, "the_methods_agree_in_sign": "yes", "PBEsol_on_a_finer_k-mesh": -0.54}, "r²SCAN+rVV10_effective_screening_length_A": -0.019}}, "polarised_upwards": {"outcome": "It stays polar, with 101% of the bulk's polarisation across its middle.", "between_the_outermost_cation_planes_A": 18.07, "barriers_at_the_bottom_and_top_eV": {"HSE06's edges on r²SCAN+rVV10's line-up": {"for_electrons": [0.2, 0.79], "for_holes": [3.03, 2.44]}, "r²SCAN+rVV10": {"for_electrons": [-0.17, 0.42], "for_holes": [2.47, 1.87]}, "PBEsol": {"for_electrons": [-0.33, 0.19], "for_holes": [2.21, 1.7]}, "LDA": {"for_electrons": [-0.29, 0.23], "for_holes": [2.23, 1.72]}, "RPBE": {"for_electrons": [-0.29, 0.26], "for_holes": [2.28, 1.73]}, "PBEsol_on_a_finer_k-mesh": {"for_electrons": [-0.33, 0.2], "for_holes": [2.22, 1.69]}}, "upward_field_in_the_film_MV_per_cm": {"r²SCAN+rVV10": 3.3, "PBEsol": 2.9, "LDA": 2.9, "RPBE": 3.0}, "r²SCAN+rVV10_in_the_middle": {"upward_polarisation_of_its_structure_at_no_field_uC_per_cm2": 135.3, "upward_displacement_field_uC_per_cm2": 137.0, "strain_across_the_film_percent": 0.1}, "r²SCAN+rVV10_cation_planes_from_the_bottom": {"height_A": [0.0, 2.59, 5.19, 7.78, 10.37, 12.96, 15.58, 18.07], "cations'_offset_above_their_layer's_anions_A": [0.69, 0.64, 0.65, 0.65, 0.65, 0.65, 0.67, -1.09], "that_offset_in_the_bulk_A": [0.64, 0.64, 0.64, 0.64, 0.64, 0.64, 0.64, 0.64], "states_at_the_Fermi_level_per_eV_and_cation": [0.054, 0.0048, 0.00079, 0.00015, 0.00028, 0.0017, 0.0064, 0.066], "cations'_mean_Bader_charge_e": [1.57, 1.62, 1.62, 1.62, 1.62, 1.62, 1.28, 0.63]}, "r²SCAN+rVV10_interfaces": {"bottom": {"outermost_cations_to_the_electrode's_first_plane_A": 2.65, "that_plane's_buckling_A": 0.01, "outermost_non-metals'_heights_beyond_those_cations_A": {"N": [0.48, 0.77, 0.83]}, "contacts_from_the_film_to_the_electrode": [{"pair": "N–Mo", "per_nm2": 26.6, "shortest_and_mean_A": [2.17, 2.4]}, {"pair": "Ga–Mo", "per_nm2": 22.8, "shortest_and_mean_A": [2.8, 3.01]}], "Bader_charge_of_the_electrode's_nearer_half_e_per_nm2": 4.64, "outermost_non-metals'_mean_Bader_charges_e": {"N": -1.58}, "search": "Of 192 structures relaxed on PET-MAD, no other was distinct and low enough to try in DFT."}, "top": {"outermost_cations_to_the_electrode's_first_plane_A": 2.47, "that_plane's_buckling_A": 0.06, "outermost_non-metals'_heights_beyond_those_cations_A": {"N": [1.08, 1.09, 1.09]}, "contacts_from_the_film_to_the_electrode": [{"pair": "N–Mo", "per_nm2": 34.2, "shortest_and_mean_A": [2.1, 2.11]}, {"pair": "Ga–Mo", "per_nm2": 26.6, "shortest_and_mean_A": [2.67, 2.83]}], "the_film_is_reconstructed_here": "Its last bilayer has flipped over, with N outside its cations, and its outermost cations lie up to 1.8 Å from the bulk's sites.", "this_face_has_reacted": "The electrode took 3 of the film's N in each cell, against 3 of its cations in a plane.", "Bader_charge_of_the_electrode's_nearer_half_e_per_nm2": 7.96, "outermost_non-metals'_mean_Bader_charges_e": {"N": -1.42}, "search": "PET-MAD relaxed 192 structures, and DFT tried 2. In J/m² over the chosen one they had 0.00, 0.37 in r²SCAN+rVV10, roughly, and 0.00, 0.49 on PET-MAD."}}, "r²SCAN+rVV10_structure": {"formula": "N40Ga24Mo20", "cell_A": [[0.0, 5.51, 0.0], [-4.772, 2.755, 0.0], [2.349, 0.462, 34.793]], "atoms_x_y_z_A": "N -3.97 2.30 -7.06; N -3.97 5.05 -6.97; N -1.58 3.67 -6.95; N -1.58 0.92 -6.92; Mo -2.41 5.02 -5.55; Mo -4.73 6.47 -5.55; Mo -4.72 3.64 -5.54; Mo -2.43 2.32 -5.53; N -0.80 2.30 -4.06; N -0.79 5.05 -4.03; N -3.18 6.42 -4.02; N -3.18 3.67 -3.97; Mo -2.36 5.07 -2.65; Mo -0.02 0.92 -2.65; Mo -2.36 2.26 -2.64; Mo -4.77 6.43 -2.64; N -3.18 3.67 -0.83; N -1.58 0.92 -0.77; N -4.77 6.43 -0.48; Ga -4.76 2.75 0.00; Ga -1.58 2.76 0.00; Ga -3.18 5.51 0.00; N -4.76 2.77 1.95; N -1.60 2.74 1.95; N -3.15 5.49 1.95; Ga -4.76 6.42 2.56; Ga -1.58 0.91 2.61; Ga -3.17 3.67 2.61; N -4.77 6.42 4.52; N -1.59 6.42 4.55; N -3.18 3.67 4.55; Ga -4.77 8.26 5.18; Ga -1.58 2.75 5.19; Ga -3.18 5.51 5.19; N -4.77 8.26 7.13; N -1.59 2.75 7.13; N -3.18 5.50 7.13; Ga -3.18 3.67 7.77; Ga -1.59 6.42 7.78; Ga -4.77 6.42 7.78; N -1.59 6.42 9.72; N -3.18 3.67 9.72; N -4.77 6.42 9.73; Ga -1.59 2.75 10.36; Ga -3.18 5.50 10.37; Ga -4.77 8.26 10.38; N -1.59 2.76 12.30; N -3.18 5.51 12.32; N 0.00 0.00 12.33; Ga -1.59 0.94 12.96; Ga -0.02 3.67 12.96; Ga -3.17 3.67 12.97; N -1.60 0.95 14.91; N -3.17 3.67 14.91; N -0.03 3.67 14.91; Ga -0.01 0.01 15.52; Ga -3.19 5.52 15.54; Ga -1.60 2.77 15.69; Ga -0.02 5.51 17.91; Ga -3.21 5.52 17.96; Ga -1.62 2.76 18.35; N -4.02 6.91 19.16; N -1.60 5.52 19.16; N -4.02 4.12 19.16; Mo -2.41 4.13 20.52; Mo -2.41 6.89 20.52; Mo -0.03 2.76 20.53; Mo -0.03 5.51 20.58; N -1.62 2.76 21.85; N -1.63 5.51 21.98; N -4.00 6.89 21.98; N -4.00 4.13 21.99; Mo -0.07 5.49 23.45; Mo -2.37 4.08 23.45; Mo -2.37 1.44 23.45; Mo -0.08 2.76 23.46; N -3.21 5.51 24.80; N -3.21 2.76 24.90; N -0.84 1.39 24.93; N -0.83 4.12 24.95; Mo 0.00 0.04 26.35; Mo -2.49 4.18 26.35; Mo -2.48 6.82 26.35; Mo -4.73 5.49 26.36"}}, "notes_on_the_results": {"doubts": ["In this stack, the top face reacted in the search and isn't abrupt, as the electrode took 3 of the film's N in each cell, against 3 of its cations in a plane.", "In this stack, in r²SCAN+rVV10 a band edge at a face is within 0.3 eV of the Fermi level or past it, so carriers may spill into the film and screen it more than they would with the true gap."]}, "run_times": ["r²SCAN+rVV10 relaxation of the film's bulk crystal in VASP (4 atoms): 376 s on 32 vCPUs (AMD EPYC).", "r²SCAN+rVV10, PBEsol, LDA, RPBE, TASK band edges of the film's bulk crystal in VASP (4 atoms): 32 s on 32 vCPUs (AMD EPYC).", "HSE06 band edges of the film's bulk crystal in VASP (4 atoms): 191 s on 32 vCPUs (AMD EPYC).", "r²SCAN+rVV10 Berry phases and PBEsol optical permittivity of the film's bulk crystal in VASP (4 atoms): 230 s on 32 vCPUs (AMD EPYC).", "r²SCAN+rVV10 relaxation of an electrode's bulk crystal in VASP (4 atoms): 337 s on 16 vCPUs (Intel Xeon).", "search for an interface's structure with the learned potential PET-MAD, 2 runs (60 atoms): 242 to 284 s each on 32 vCPUs (AMD EPYC).", "first relaxation of a capacitor with the learned potential PET-MAD, 3 runs (72 to 84 atoms): 17 to 21 s each on 8 vCPUs (AMD EPYC).", "r²SCAN+rVV10 relaxation of a capacitor in VASP, with steps from PET-MAD, 4 runs (72 to 84 atoms): 1,358 to 3,829 s each on 32 vCPUs (AMD EPYC).", "r²SCAN+rVV10 single point of a capacitor in VASP, with Bader charges by critic2 (84 atoms): 592 s on 32 vCPUs (Intel Xeon).", "PBEsol, LDA, RPBE single points of a capacitor in VASP (84 atoms): 982 s on 32 vCPUs (AMD EPYC).", "PBEsol single point of a capacitor in VASP (84 atoms): 519 s on 32 vCPUs (AMD EPYC).", "r²SCAN+rVV10 single point of a capacitor with spin in VASP (84 atoms): 1,734 s on 32 vCPUs (AMD EPYC).", "single points of a capacitor in VASP, with no result: 1,230 s on 32 vCPUs (AMD EPYC).", "r²SCAN+rVV10 band edges and Berry phase of a crystal that repeats the film's middle in VASP (4 atoms): 48 s on 32 vCPUs (AMD EPYC)."]}